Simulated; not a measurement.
{"formula": "RuO2", "space_group": "P4_2/mnm", "property": "dilute substitutional solute", "of": {"solute": "Sr", "on_the_site_of": "Ru"}, "method": {"name": "r²SCAN supercell, relaxed in a fixed cell and corrected for its strain", "program": "dft", "known_error": "In pure non-magnetic metals, plain r²SCAN missed 22 measured heats of solution by 0.13 eV on average and up to 0.5, 32 changes of volume by 0.6 Å³ and up to 3.8, with transition metals' the worst, and 18 bindings with a vacancy by 0.07 eV and up to 0.2, and all three heats at saturation were 0.3 to 0.7 eV too high; no compound was checked; no magnet was checked in this functional."}, "notes": ["One atom of Sr took the place of one of Ru in an antiferromagnetic supercell of 72 atoms that repeats every 9.3 Å, and the atoms were relaxed in the fixed cell.", "No site between the atoms was calculated. Each relaxation kept its starting symmetry, so a lower form with less would have been missed. Zero-point motion and the entropy of vibrations are left out.", "The remaining notes are on the crystal's structure and ground state.", "Without a U, r²SCAN can turn an insulating oxide or halide with moments into a metal.", "r²SCAN can give a metal moments that are too large, or that the real one lacks, and can choose the wrong order."], "caution": "Some of these results are doubtful; see the notes after them.", "structure": {"cell": {"a": 4.497, "c": 3.111}, "sites": [["Ru", "2a", 0, 0, 0], ["O", "4f", 0.3045, 0.3045, 0]], "relaxed_in": "r²SCAN", "starting_structure": "a measured one from the Crystallography Open Database"}, "values": {"replaces": "Ru", "heat_of_solution_from_its_element_eV": -3.42, "chemical_potential_of_the_replaced_atom_for_that_heat_from_its_element_eV": -1.38, "heat_of_solution_at_saturation_eV": 2.22, "change_of_volume_Å3_per_solute_atom": 15.0}, "ground_state": {"method": "r²SCAN", "program": "dft", "energy_above_hull_meV_per_atom": 0, "magnetic_order": "antiferromagnetic"}, "notes_on_the_results": {"notes": ["Its heat of solution on Ru is −3.42 eV, counted from fcc Sr (space group Fm-3m, ferromagnetic in r²SCAN, unlike the real metal; the moments lower it by about 8 meV per atom), so dissolving it gives off heat. That is for the growth of the host that favours the solute most, with a chemical potential, counted from the element at 0 K, of −1.38 eV for Ru, in equilibrium with O₂ gas at 1000 K and 1 bar. At saturation the heat on Ru is 2.22 eV, with chemical potentials, counted from the elements at 0 K, of −5.53 eV for Sr and −1.27 eV for Ru, in equilibrium with solid SrRu₂O₆ from the Materials Project. The higher that is, the less dissolves there. The other elements' sites weren't calculated, and may be cheaper.", "Relaxing moves the nearest atoms: 6 O by 0.32 Å outwards on average. By the cell's stress and the host's bulk modulus, each atom of Sr would swell the crystal by 15.0 Å³, or 143% of a mean atom's volume. For the fixed cell's strain, 0.16 eV has been taken off its energy there. For so large a misfit, larger cells changed the heats by up to 0.2 eV in our tests. The Sr has next to no moment.", "The remaining notes are on the crystal's structure and ground state.", "The ground state leaves out spin–orbit coupling, which is strong on Ru, and can change or remove the moments, and with them the order and any gap."]}, "run_times": {"this_property": ["Choice of a supercell: 2 s on 16 vCPUs (AMD EPYC).", "r²SCAN single point, 4 runs (spin-polarised): from 39 s (6 atoms, 2,520 k-points) to 6.8 min (72 atoms, 210 k-points) on 16 vCPUs, summing to 9.3 min.", "r²SCAN relaxation in a fixed cell, 2 runs (72 atoms, 3×3×3 k-mesh, spin-polarised): 99 s (5 steps) and 1.9 min (7 steps) on 16 vCPUs (AMD EPYC).", "Together these used 3.4 vCPU-hours.", "Its runs, timed or not, include those on the perfect crystal, but not any shared ones behind its elements' energies and its competing phases."]}}